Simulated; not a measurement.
{"formula": "Cu2Al", "space_group": "I4/mmm", "property": "optical response and colour of a metal", "method": {"name": "r²SCAN", "program": "dft", "known_error": "In our tests on 21 metals, its reflectance near 633 nm missed the measured one by 4 percentage points in the median, but by 19 to 28 in copper, TiN and AuAl₂, and in an earlier test by 38 in VN."}, "notes": ["The spectrum is that of independent particles, without local fields or spin–orbit coupling. The free electrons' damping isn't calculated, but taken as 0.1 eV. The transitions between bands are smeared by 0.1 eV, and their lifetimes, which would smooth peaks and dips, are left out.", "A reflectance is a flat surface's at normal incidence, and the colour is that of its mirror reflection in daylight. They and ε are means over polarisations. The film is free-standing and has that mean ε, and the sunlight is AM1.5G. The sphere is far smaller than the wavelength, and a value for a range is a mean over photon energy. The dip is the lowest clear local minimum from 390 to 750 nm, and its place is only rough.", "r²SCAN puts the filled d bands of Cu too high, so any transitions from them begin too low, in a true metal by some tenths of an eV.", "The lowest plasmon is taken as the first energy at which ε₁ rises through zero with an ε₂ under 2, or under 5 if that zero is sharp. The strongest peak of energy loss can lie far higher. Over 8 eV ε₁ often grazes zero, so the plasmon can be many eV wide, and another zero could have counted. Its energy hasn't been tested against measurement."], "values": {"unscreened_plasma_energy_of_free_electrons_eV": 7.78, "least_unscreened_plasma_energy_over_polarisations_eV": 6.48, "polarisation_of_plasmon_and_onset": "across c", "lowest_plasmon_eV": 15.99, "interband_onset_eV": null, "reflectance_percent": {"450 nm": 49, "550 nm": 45, "633 nm": 68, "650 nm": 69}, "permittivity_at_633_nm": {"ε1": -8.6, "ε2": 10}, "dip_in_reflectance": {"wavelength_nm": 530, "reflectance_percent": 42}, "interband_ε2": {"0.5 eV": 15, "0.75 eV": 55, "1 eV": 33, "1.25 eV": 14, "1.5 eV": 8.4, "2 eV": 9.2, "3 eV": 16, "5 eV": 5.8}, "plasmonic_quality_−ε1/ε2_at_633_nm": 0.85, "colour_CIELAB": {"L*": 77, "a*": 16, "b*": 3, "C*": 16}, "sunlight_absorbed_by_an_opaque_piece_percent": 28, "daylight_through_a_10_nm_film_percent": 39, "width_of_hyperbolic_range_eV": 0.0, "absorption_of_a_small_sphere_in_water_um2_per_um3": {"400 to 700 nm": 19, "700 to 1350 nm": 3.1}, "mean_interband_ε2_from_800_to_2500_nm": 27}, "structure": {"cell": {"a": 3.005, "c": 8.171}, "sites": [["Cu", "4e", 0, 0, 0.3327], ["Al", "2a", 0, 0, 0]], "relaxed_in": "r²SCAN", "starting_structure": "a calculated one from the Alexandria database"}, "ground_state": {"method": "r²SCAN", "program": "dft", "energy_above_hull_meV_per_atom": 12, "magnetic_order": "none"}, "notes_on_the_results": {"notes": ["The free electrons' plasma energy is 7.78 eV (8.4 across c and 6.5 along c). The plasmon is given for light polarised across c, where the crystal conducts best. With the transitions between bands, the lowest plasmon lies at 15.99 eV, where that polarisation's ε₁ rises through zero and ε₂, with the free electrons' part, is 0.78. By axis, the lowest plasmons are: none under 8 eV across c and 2.25 eV (a zero at 0.64 eV is too damped) along c.", "Up to 8 eV, the mean ε₂ of the transitions between bands has local peaks of 59 at 0.8 eV and 16 at 3.1 eV. For light polarised across c, the ε₂ of the transitions between bands is already over 1 at 0.3 eV, the lowest energy that is looked at, so no onset is given. A clear window, in which it stays under 1 just above the plasmon, is looked for only where the plasmon lies under 5 eV.", "At 633 nm, by axis, ε is −8.2 + 13i across c and −9.5 + 4.1i along c. Depending on the polarisation, it reflects 62% across c and 79% along c, a contrast of 17 points.", "Between 0.5 and 5 eV, a small sphere of it in water absorbs with its most prominent peak at 2.15 eV, where its cross-section for each volume is 36 μm² per μm³ and ε is −3.4 + 3.2i for the polarisation that absorbs most. By 5 eV that cross-section has risen further, to 86. The sphere's plasmon needs ε₁ near −3.5 and a small ε₂.", "From 2.25 eV to 3.18 eV, ε₁ is negative for one polarisation and positive for another, and that is the widest of several such stretches. But to count as hyperbolic it has to be larger in size than ε₂ in both, and no such range is 0.05 eV wide. Within that stretch it comes nearest at 2.29 eV, where ε is −4.2 + 12i across c and 1.4 + 3.7i along c."]}, "run_times": {"this_property": ["r²SCAN single point with independent-particle optics (3 atoms, 1,600 k-points, 800-point k-mesh for the optics, 34 bands, k·p interpolation between the k-points): 24 s on 4 vCPUs (AMD EPYC)."]}}